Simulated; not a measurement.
{"material": "amorphous SiO₂/largely crystalline HfO₂ with an oxide layer of 75% V and 25% Lu", "family": "dipole layers between amorphous silica and largely crystalline hafnia", "design": {"dopant": "Lu", "codopant": "V", "share": 75}, "added_cations_1e14_per_cm2": {"Lu": 1.81, "V": 5.44}, "method": "Learned potentials made this structure. NEP89 quenched the two films, and PET-MAD relaxed them, and then, with every mass set to 25 u, melted the middle of the stack at 5000 K, held it at 3200 K for 4.5 ps, cooled it to 1400 K in 9 ps and then to 100 K, and relaxed it. r²SCAN at 500 eV (PAW, Γ point, dipole correction) then relaxed it for up to 12 steps, towards 0.12 eV/Å. Atoms tagged 0 stayed where the potentials put them, and those tagged 2 moved as one body. The undoped stacks' and crystalline oxides' values were calculated beforehand in the DFT code, with the same PAW files. A threshold shift is the vacuum step of a blank, which is the same stack with a layer of HfO₂, less this stack's.", "check_against_measurements": "This method missed its check: for six elements, differences between mean shifts were 0.32 V off, where 0.25 was allowed and predicting no change gives 0.44. That supports a large change's direction, and not its size. The other quantities are unchecked. No measured shift was compared for Lu. No measured shift was compared for V.", "limits": "There is no silicon channel, gate metal or fixed charge, and the layer was put at the interface by hand. The potentials have no explicit long-range electrostatics. PET-MAD's energies favour large dipoles more than r²SCAN's do, so it probably exaggerates differences between layers. The slab's free faces can set its gap. The melt's height is fixed by an assumed volume for each oxide, which the added thickness mostly repeats.", "note": "This is one small glass. Its step scatters from glass to glass by 0.6 to 1.2 V, depending on the layer, so only the mean of many is a prediction. A state's shares are as the DFT code divides it among the atoms, and another division would give other shares.", "zero_of_the_shifts": "The blank only adds HfO₂ to HfO₂, which should shift nothing, yet its vacuum step lies 0.26 ± 0.05 V from that of the stack with no layer, for an unknown cause. So the zero of these shifts is unsure by about that much, and those from the blank were mostly more negative than the measured ones. This layer's mean shift is negative from the blank and positive from the stack with no layer, so the calculation doesn't show which way it moves a threshold.", "threshold_shift_of_all_cells_V": {"mean": -0.112, "standard_error": 0.066, "cells": 127, "mean_from_the_stack_with_no_layer": 0.15}, "r2SCAN": {"vacuum_step_hafnia_less_silica_eV": -1.444, "slab_gap_eV": 2.039, "highest_filled_state_shares": {"Si": 0.0, "O": 0.93, "Hf": 0.05, "V": 0.0, "Lu": 0.02}, "lowest_empty_state_shares": {"Si": 0.0, "O": 0.26, "Hf": 0.03, "V": 0.71, "Lu": 0.0}, "threshold_shift_V": -0.409, "largest_force_left_eV_per_angstrom": 0.107, "dopants": {"Lu": {"effective_coordination_number": 6.11, "oxygen_bond_angstrom": 2.239, "share_of_its_oxygens_on_Si": 0.31, "share_of_its_oxygens_on_Hf": 0.62}, "V": {"effective_coordination_number": 3.78, "oxygen_bond_angstrom": 1.717, "share_of_its_oxygens_on_Si": 0.25, "share_of_its_oxygens_on_Hf": 0.42}}, "Si_O_Si_bridges": 42, "oxygens_on_one_Si": 12, "O_O_bonds": 0}, "structure_from_the_learned_potentials": {"cell_angstrom": [10.5, 10.5, 30.0], "elements": "Si Si Si O O O O O Si O O O O O O O O O Si O Si O O O Si O O O O O Si O Si O O Si Si O Si Si Si O O O Si O O O Si O O Si O Si Si O O O O O O O O Si O O O Si Si O Si Si Hf O O Hf Hf O Hf O O O O O O Hf O Hf O Hf Hf O O Hf Hf O O O O Hf O O Hf O O O O Hf Hf Hf O Hf O O O O O Hf O O O O O Hf O Hf Hf O Hf O O O Hf O Hf O O O O O Hf O O O O O V V O O O V O V O V O O Lu O Lu O O O V O O O O O", "tags": "10100011001001011011010010101011010110001111011001101101000110010101100012212221222112122222121212221112112111221111212111212122111122222121112111111111111111111111111111", "positions_angstrom": [[4.977, 8.733, 11.376], [5.356, 6.507, 6.044], [5.444, 1.801, 9.394], [4.18, 5.397, 5.883], [1.628, 4.806, 5.811], [1.114, 8.47, 7.978], [3.665, 9.7, 11.243], [2.793, 4.92, 10.71], [8.049, 5.33, 6.256], [6.78, 2.412, 8.709], [0.407, 0.792, 15.97], [6.089, 2.103, 6.192], [2.906, 4.525, 8.107], [4.572, 2.802, 10.315], [0.042, 10.028, 6.179], [8.914, 3.126, 11.66], [3.784, 8.857, 14.539], [6.75, 5.894, 5.451], [3.382, 5.521, 9.261], [6.084, 9.486, 12.261], [1.043, 8.726, 6.386], [5.46, 8.199, 9.928], [2.514, 9.02, 5.827], [9.442, 9.755, 8.512], [0.626, 1.659, 9.726], [4.476, 9.098, 7.73], [4.655, 7.392, 12.227], [7.927, 3.803, 6.764], [3.037, 1.527, 12.568], [8.487, 1.21, 6.961], [9.879, 4.138, 10.819], [2.026, 0.977, 10.208], [0.017, 8.71, 9.136], [0.1, 5.148, 11.789], [3.513, 2.834, 6.17], [2.547, 0.33, 11.628], [9.255, 1.604, 12.078], [0.571, 7.324, 5.725], [4.574, 1.642, 6.543], [4.758, 7.742, 8.564], [7.471, 1.475, 17.12], [10.076, 0.996, 10.802], [5.952, 0.727, 10.469], [5.689, 1.541, 13.101], [0.358, 5.767, 6.164], [0.503, 3.245, 9.993], [10.062, 8.143, 12.981], [5.62, 6.753, 7.627], [9.351, 6.058, 8.69], [0.753, 8.864, 10.548], [8.962, 4.889, 9.714], [4.083, 9.208, 6.149], [4.936, 5.27, 9.835], [0.851, 8.624, 12.147], [9.804, 0.37, 7.383], [9.607, 7.416, 9.46], [4.896, 7.964, 5.425], [0.142, 5.61, 7.785], [4.504, 1.344, 8.148], [7.968, 0.685, 12.203], [5.352, 9.157, 18.644], [0.369, 1.413, 8.088], [4.37, 0.25, 5.726], [4.348, 4.24, 10.965], [9.456, 5.36, 5.429], [9.028, 9.883, 14.827], [3.315, 7.041, 8.73], [9.616, 0.901, 15.015], [6.394, 0.552, 12.043], [8.207, 6.273, 7.576], [3.06, 4.377, 6.484], [7.349, 2.369, 7.173], [8.138, 4.772, 20.454], [9.919, 5.178, 24.519], [6.422, 7.985, 24.574], [6.482, 7.563, 19.32], [1.172, 9.136, 24.143], [9.921, 10.428, 24.52], [8.169, 3.886, 24.148], [3.36, 0.528, 16.447], [1.171, 7.666, 22.753], [1.169, 5.142, 22.561], [2.919, 5.178, 24.515], [10.055, 8.94, 20.702], [5.918, 5.324, 16.954], [2.921, 1.303, 23.045], [4.316, 3.65, 18.584], [8.172, 9.135, 24.148], [6.417, 2.736, 24.575], [6.42, 1.299, 23.05], [1.17, 3.886, 24.143], [8.168, 2.415, 22.761], [3.023, 3.769, 20.777], [2.921, 6.552, 23.045], [2.896, 2.344, 19.366], [4.679, 10.392, 22.562], [6.471, 6.28, 20.93], [2.921, 7.988, 24.57], [4.676, 5.143, 22.563], [4.671, 3.886, 24.145], [4.32, 0.877, 18.785], [2.961, 9.016, 20.354], [10.063, 2.362, 19.158], [8.171, 7.665, 22.759], [8.42, 1.103, 18.429], [4.645, 6.503, 19.05], [8.169, 5.139, 22.565], [1.184, 10.135, 20.409], [1.19, 4.944, 20.472], [1.581, 9.981, 16.907], [4.673, 7.667, 22.757], [9.918, 1.3, 23.048], [9.852, 6.256, 20.822], [6.347, 0.975, 20.887], [1.269, 3.48, 19.009], [6.401, 3.84, 20.382], [8.17, 10.39, 22.565], [4.149, 2.609, 13.727], [6.42, 5.176, 24.522], [10.023, 1.046, 20.736], [1.142, 6.345, 18.93], [0.791, 5.613, 14.825], [1.169, 10.392, 22.561], [9.895, 7.588, 19.268], [9.924, 7.988, 24.571], [4.874, 10.196, 20.502], [4.674, 9.136, 24.146], [1.168, 2.415, 22.754], [2.846, 7.51, 19.048], [8.907, 7.319, 15.539], [6.389, 8.871, 20.836], [0.919, 8.875, 18.588], [6.422, 6.55, 23.049], [4.671, 2.417, 22.755], [9.92, 6.551, 23.046], [6.421, 10.426, 24.524], [2.922, 10.429, 24.513], [8.74, 3.789, 18.62], [2.918, 2.738, 24.569], [2.843, 6.303, 20.877], [4.748, 4.922, 20.45], [2.899, 1.032, 20.918], [9.921, 2.738, 24.572], [3.444, 6.144, 14.321], [3.039, 5.057, 16.752], [4.583, 3.132, 15.699], [4.606, 10.339, 17.408], [9.847, 8.343, 14.777], [7.925, 6.058, 18.758], [8.472, 4.728, 16.11], [6.773, 2.937, 17.308], [4.555, 4.274, 16.942], [8.203, 8.599, 18.866], [7.614, 4.562, 17.389], [0.826, 8.598, 15.683], [1.61, 4.434, 15.663], [1.962, 7.472, 12.544], [0.592, 3.529, 16.513], [1.797, 5.254, 12.862], [9.937, 1.575, 13.565], [8.133, 10.251, 20.362], [2.29, 3.561, 14.263], [4.477, 4.191, 12.55], [8.393, 1.626, 15.803], [3.512, 7.602, 13.572], [1.33, 0.929, 18.739], [1.455, 10.062, 12.579], [9.934, 3.687, 20.739], [6.2, 0.423, 16.862], [3.277, 8.847, 17.48]]}, "structure_after_r2SCAN": {"cell_angstrom": [10.5, 10.5, 30.0], "elements": "Si Si Si O O O O O Si O O O O O O O O O Si O Si O O O Si O O O O O Si O Si O O Si Si O Si Si Si O O O Si O O O Si O O Si O Si Si O O O O O O O O Si O O O Si Si O Si Si Hf O O Hf Hf O Hf O O O O O O Hf O Hf O Hf Hf O O Hf Hf O O O O Hf O O Hf O O O O Hf Hf Hf O Hf O O O O O Hf O O O O O Hf O Hf Hf O Hf O O O Hf O Hf O O O O O Hf O O O O O V V O O O V O V O V O O Lu O Lu O O O V O O O O O", "tags": "10100011001001011011010010101011010110001111011001101101000110010101100012212221222112122222121212221112112111221111212111212122111122222121112111111111111111111111111111", "positions_angstrom": [[4.984, 8.742, 11.349], [5.356, 6.507, 6.044], [5.445, 1.8, 9.384], [4.18, 5.397, 5.883], [1.628, 4.806, 5.811], [1.114, 8.47, 7.978], [3.677, 9.714, 11.202], [2.84, 4.925, 10.71], [8.049, 5.33, 6.256], [6.78, 2.412, 8.709], [0.393, 0.835, 15.887], [6.089, 2.103, 6.192], [2.906, 4.525, 8.107], [4.584, 2.82, 10.291], [0.042, 10.028, 6.179], [8.91, 3.125, 11.614], [3.818, 8.926, 14.474], [6.75, 5.894, 5.451], [3.404, 5.519, 9.248], [6.088, 9.479, 12.25], [1.043, 8.726, 6.386], [5.485, 8.207, 9.911], [2.514, 9.02, 5.827], [9.442, 9.755, 8.512], [0.646, 1.679, 9.699], [4.476, 9.098, 7.73], [4.62, 7.399, 12.178], [7.927, 3.803, 6.764], [3.078, 1.566, 12.499], [8.487, 1.21, 6.961], [9.872, 4.145, 10.791], [2.053, 1.01, 10.17], [0.017, 8.71, 9.136], [0.094, 5.173, 11.745], [3.513, 2.834, 6.17], [2.577, 0.361, 11.581], [9.266, 1.603, 12.011], [0.571, 7.324, 5.725], [4.574, 1.642, 6.543], [4.758, 7.742, 8.564], [7.47, 1.553, 16.945], [10.091, 0.997, 10.747], [5.944, 0.72, 10.457], [5.724, 1.536, 13.078], [0.358, 5.767, 6.164], [0.51, 3.263, 9.977], [10.019, 8.244, 12.884], [5.62, 6.753, 7.627], [9.351, 6.058, 8.69], [0.784, 8.903, 10.518], [8.939, 4.883, 9.695], [4.083, 9.208, 6.149], [4.966, 5.281, 9.795], [0.856, 8.686, 12.112], [9.804, 0.37, 7.383], [9.627, 7.407, 9.474], [4.896, 7.964, 5.425], [0.142, 5.61, 7.785], [4.504, 1.344, 8.148], [7.99, 0.669, 12.143], [5.422, 9.198, 18.394], [0.369, 1.413, 8.088], [4.37, 0.25, 5.726], [4.412, 4.259, 10.945], [9.456, 5.36, 5.429], [8.983, 9.95, 14.767], [3.315, 7.041, 8.73], [9.62, 0.955, 14.92], [6.414, 0.541, 12.018], [8.207, 6.273, 7.576], [3.06, 4.377, 6.484], [7.349, 2.369, 7.173], [8.191, 4.809, 20.242], [9.967, 5.21, 24.303], [6.47, 8.017, 24.359], [6.524, 7.603, 19.088], [1.221, 9.168, 23.928], [9.969, 10.46, 24.304], [8.218, 3.918, 23.932], [3.389, 0.558, 16.212], [1.219, 7.698, 22.537], [1.217, 5.174, 22.345], [2.968, 5.211, 24.299], [10.112, 8.969, 20.52], [5.963, 5.398, 16.748], [2.969, 1.335, 22.829], [4.409, 3.675, 18.434], [8.221, 9.167, 23.932], [6.466, 2.768, 24.36], [6.468, 1.331, 22.834], [1.218, 3.918, 23.927], [8.216, 2.447, 22.546], [3.075, 3.815, 20.587], [2.97, 6.585, 22.829], [2.953, 2.386, 19.178], [4.727, 10.424, 22.346], [6.528, 6.321, 20.707], [2.97, 8.021, 24.354], [4.724, 5.175, 22.347], [4.719, 3.918, 23.929], [4.343, 0.898, 18.569], [3.021, 9.06, 20.135], [10.113, 2.405, 18.937], [8.22, 7.698, 22.543], [8.428, 1.151, 18.235], [4.69, 6.533, 18.838], [8.218, 5.171, 22.349], [1.241, 10.173, 20.208], [1.239, 4.974, 20.265], [1.606, 10.016, 16.74], [4.722, 7.699, 22.541], [9.967, 1.332, 22.832], [9.894, 6.285, 20.611], [6.386, 1.006, 20.664], [1.326, 3.508, 18.831], [6.464, 3.872, 20.209], [8.218, 10.422, 22.349], [4.195, 2.63, 13.663], [6.468, 5.208, 24.306], [10.076, 1.081, 20.513], [1.195, 6.377, 18.73], [0.787, 5.633, 14.752], [1.217, 10.424, 22.345], [9.955, 7.637, 19.083], [9.972, 8.02, 24.355], [4.928, 10.226, 20.286], [4.723, 9.168, 23.93], [1.217, 2.447, 22.538], [2.896, 7.535, 18.847], [8.781, 7.37, 15.367], [6.425, 8.898, 20.61], [0.971, 8.916, 18.417], [6.47, 6.582, 22.833], [4.72, 2.449, 22.54], [9.968, 6.583, 22.831], [6.469, 10.458, 24.308], [2.97, 10.461, 24.298], [8.806, 3.838, 18.406], [2.967, 2.771, 24.353], [2.894, 6.348, 20.666], [4.812, 4.958, 20.25], [2.937, 1.075, 20.716], [9.969, 2.77, 24.356], [3.447, 6.203, 14.296], [3.081, 5.079, 16.651], [4.63, 3.148, 15.613], [4.636, 10.376, 17.184], [9.763, 8.397, 14.67], [7.951, 6.087, 18.524], [8.527, 4.737, 15.908], [6.787, 3.016, 17.168], [4.62, 4.333, 16.811], [8.263, 8.633, 18.669], [7.664, 4.617, 17.194], [0.74, 8.618, 15.587], [1.643, 4.462, 15.565], [1.939, 7.518, 12.527], [0.64, 3.512, 16.387], [1.811, 5.303, 12.791], [9.987, 1.584, 13.469], [8.181, 10.291, 20.138], [2.335, 3.617, 14.154], [4.59, 4.215, 12.521], [8.406, 1.748, 15.643], [3.511, 7.653, 13.536], [1.399, 0.961, 18.531], [1.485, 10.111, 12.549], [9.981, 3.716, 20.531], [6.218, 0.503, 16.641], [3.314, 8.895, 17.293]]}, "run_times": ["melt and quench of 2 cells with the learned potential PET-MAD, 64 runs (170 atoms): 2,165 to 5,495 s each on 4 vCPUs (AMD EPYC, Intel Xeon).", "r²SCAN relaxation, 128 runs (170 atoms): 115 to 897 s each on 16 vCPUs (AMD EPYC, Intel Xeon).", "HSE06 single point, 4 runs (170 atoms): 672 to 1,406 s each on 16 vCPUs (AMD EPYC, Intel Xeon)."]}